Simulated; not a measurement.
{"title": "H₂O breaking the Si–O back bond of (*O)₃Si(OH), with a second H₂O as the proton's relay, on amorphous SiO₂ with 4.1 OH per nm², at site 1", "sort": "cleavage of a back bond", "process": "chemical etching, by neutral molecules or atoms in a vacuum, with no ions, light or solvent", "equation": "(*O)₃Si(OH) + H₂O(g) + H₂O(g) → (*O)₂Si(OH)₂ + *OH + H₂O(g)", "notation": "A star marks an atom that is bound to the rest of the solid, a dot a dangling bond, and (g) one molecule or atom in the gas.", "surface": "amorphous SiO₂ with 4.1 OH per nm². The values are those of this slab's site 1 alone, and a glass's other sites can differ widely, even with the same formula.", "molecules": ["H₂O, water"], "series": [{"series": "A molecule breaks one of a surface atom's bonds (the proton's relay: H₂O; the surface: amorphous SiO₂ with 4.1 OH per nm²; the site: 1; the bond: to *O (a back bond); the atom's end groups: (OH); the atom's bonds to the solid: 3)", "what_changes": "the etchant", "here": "H₂O"}, {"series": "A molecule breaks one of a surface atom's bonds (the etchant: H₂O; the surface: amorphous SiO₂ with 4.1 OH per nm²; the site: 1; the bond: to *O (a back bond); the atom's end groups: (OH); the atom's bonds to the solid: 3)", "what_changes": "the proton's relay", "here": "H₂O"}, {"series": "A molecule breaks one of a surface atom's bonds (the etchant: H₂O; the proton's relay: H₂O; the surface: amorphous SiO₂ with 4.1 OH per nm²; the site: 1; the bond: to *O (a back bond); the atom's bonds to the solid: 3)", "what_changes": "the atom's end groups", "here": "(OH)"}, {"series": "A molecule breaks one of a surface atom's bonds (the etchant: H₂O; the proton's relay: H₂O; the atom's end groups: (OH); the atom's bonds to the solid: 3; the kind of bond: one to the solid)", "what_changes": "the surface and its site, and where an atom has unlike bonds the one that breaks", "here": "amorphous SiO₂ with 4.1 OH per nm²; site 1; (*O)₃Si(OH); bond to *O (a back bond)"}, {"series": "A molecule breaks one of a surface atom's bonds (the etchant: H₂O; the proton's relay: H₂O; the surface: amorphous SiO₂ with 4.1 OH per nm²; the site: 1; the atom's end groups at first: (OH); the kind of bond: one to the solid; the earlier steps' gas: H₂O)", "what_changes": "the number of earlier steps on that atom", "here": "0, (*O)₃Si(OH), bond to *O (a back bond)"}], "method": {"slab": "The slab was cut from a glass that the learned potential PET-MAD-S 1.6 quenched from the melt, and that r²SCAN+rVV10 relaxed to zero stress. Its lower part is held, and the cut bonds there are capped with H or OH. That potential chose which silanols to condense, and annealed the top, and r²SCAN+rVV10 then chose among several forms. For this record DFT relaxed all but the 34 held atoms of the slab's 101 (Si₂₉H₁₂O₆₀), in a periodic cell of 12.05 by 12.04 Å at 91° (1.45 nm²) that is 25 Å high.", "dft": "Plane-wave PAW DFT, with a cutoff of 540 eV (around which the plane waves fade out), the Γ point alone, Gaussian smearing of 0.01 eV and a dipole correction. Each gas is one molecule in a box, at the same cutoff. Structures were converged on r²SCAN+rVV10's own forces, to 0.03 eV/Å unless a doubt says otherwise, by our optimiser, in which a learned potential only chooses the next point. Each energy is then a single point with a search for lower electronic states, magnetic ones included. The values in HSE06-D3(BJ), rev-vdW-DF2, RPBE and ωB97M-V are such single points on r²SCAN+rVV10's structures, and not those methods' own minima or saddles. RPBE has no dispersion term, so can put a state that dispersion binds, as it does a large adsorbed molecule, far too high.", "search": "Paths were searched with the potential PET-MAD (PET-MAD-S 1.6, learned from r²SCAN without spin), with D3(BJ) added. From 3 choices of reacting atoms it relaxed 230 poses with the bonds half made, tried to climb from 29 of them to saddles, and drove the bonds from 16 other starts, and found 17 paths, repeats included. 9 of the lowest paths were then tried in DFT. The record gives one that runs downhill from the gas if there is one, and otherwise the lowest, preferring those without side reactions. Each saddle has a negative curvature in DFT, and was followed down on both sides. A lower path, or another reaction altogether, may exist. Any barrier between the gas and the path's start wasn't searched for in DFT. Beside those counts, a second search from 40 new starts, with another learned potential, offered DFT two further paths. The lowest product was also sought by a second search, from new starts. Adsorbed forms were then sought again, by 236 relaxations on PET-MAD, this time also keeping those in which a proton passes to a base. DFT relaxed none of the new forms.", "clusters": "A value “on a cluster” is the slab's in ωB97M-V, plus the named method's less ωB97M-V's on H10O6Si2, which is cut from each structure around the reacting atoms, with H on its 5 cut bonds. A gas is its own cluster. Those runs are the DFT code's, all-electron and scalar-relativistic, with the functionals in x2c-TZVPPall with added diffuse functions, and with no counterpoise correction. CCSD(T) is on restricted Hartree–Fock orbitals, with a frozen core and frozen natural orbitals, in x2c-TZVPPall, and MP2 adds the step to x2c-QZVPPall with diffuse functions, without extrapolating. Whatever the cluster leaves out, such as most of a molecule's binding by dispersion, stays the hybrid's. As a test of the cut, the change from r²SCAN+rVV10 to ωB97M-V in the barrier differs by 0.08 eV between cluster and slab, or 6% of that value. The lowest product has a cluster of its own, around its reacting atoms and any other changed bonds, which is cut from the surface before the step too. No test of that cut is given.", "zero_point_terms": "They are harmonic, from the vibrations of 13 atoms at and around the reacting bonds, with all the others held.", "warnings": "The optimiser's points go through the program's interface for dynamics, which can warn of a trajectory's energy whenever the search jumps to an unrelated structure. A real change of electronic state at a given structure shows against its single point, and is then listed as a doubt."}, "known_errors": ["Where 17 saddles from the same search were set against experiments, mostly for small molecules on silicon and metals, r²SCAN+rVV10's energy from the gas was off by 0.38 eV on average (70% of their mean size), and too low in 16. Against seven measured activation energies of eliminations from silanes, halodisilanes and germanes in the gas, r²SCAN+rVV10 with zero-point terms was off by 0.18 eV on average (8%), and missed our mark on the changes between like reactions (0.28 eV off, or about 100% of their mean size). On those molecules ωB97M-V (7%) and CCSD(T) (5%) met our marks. The highest step of one atom's removal didn't predict the measured activation energies of eight whole etches of Si and SiO₂, and missed our mark. Three of those, all by halogens or their atoms, had a stage for which no path to a stable product was found, and the other five were off by 0.8 eV on average (about 80%).", "In a random 44 steps with a whole barrier, a harder search from another seed moved that by a mean 0.04 eV (3%), and lowered no highest saddle by over 0.05 eV, but in two it found only a barrier 0.3 or 0.5 eV (5 or 48%) higher. Of eight with a partial or stray path, it lowered one by 1.05 eV (75% of those barriers' mean). Of 11 with no barrier, it gave a saddle in one. ", "Energies are electronic ones, extrapolated to no smearing, with no zero-point, thermal or entropy terms and no spin–orbit coupling. They hold for this slab and coverage, and the slab's size wasn't varied for this case.", "A lower adsorbed form may still lie nearby. "], "doubts": ["This is one patch of 1.5 nm² of one glass, whose sites differ from each other and from other patches'. It has strained small rings, and hollows about 5 Å deep.", "Some of these results are doubtful; see the notes after them."], "reacting_bonds": {"mechanism_searched": "The reacting Si atom gains OH, and the O atom from which it parts gains H. The proton goes by way of a second H₂O, which takes it and gives up one of its own.", "site_and_mechanism": "by a relay", "bonds_to_form": ["Si74–O102", "O105–H103", "O63–H106"], "bonds_to_break": ["O102–H103", "O105–H106", "Si74–O63"]}, "outcome": "One saddle was found on the path.", "values": [{"quantity": "barrier", "definition": "The energy of the saddle less that of the adsorbed complex. The path itself starts 0.57 eV above the latter, and no barrier between those two was calculated.", "eV": {"r²SCAN+rVV10": 1.3, "CCSD(T) on a cluster": 1.47, "HSE06-D3(BJ)": 1.47, "rev-vdW-DF2": 1.34, "RPBE": 1.77, "ωB97M-V": 1.4}, "agreement": "The slab's 4 methods with dispersion span 0.17 eV, or 13% of r²SCAN+rVV10's value.", "zero_point_term_to_add_eV": {"r²SCAN+rVV10": -0.06}}, {"quantity": "saddle's energy from the gas", "definition": "The energy of the saddle less that of the reactants apart. It's negative where the saddle lies below the gas's level.", "eV": {"r²SCAN+rVV10": -0.07, "CCSD(T) on a cluster": 0.22, "HSE06-D3(BJ)": 0.13, "rev-vdW-DF2": 0.01, "RPBE": 0.98, "ωB97M-V": 0.13}, "agreement": "The slab's 4 methods with dispersion disagree on the sign, and span 0.20 eV. RPBE, without dispersion, has the opposite sign to r²SCAN+rVV10. CCSD(T) on a cluster has the opposite sign to r²SCAN+rVV10.", "zero_point_term_to_add_eV": {"r²SCAN+rVV10": 0.13}}, {"quantity": "reverse barrier", "definition": "The energy of the saddle less that of the path's end.", "eV": {"r²SCAN+rVV10": 1.65, "CCSD(T) on a cluster": 1.84, "HSE06-D3(BJ)": 1.74, "rev-vdW-DF2": 1.62, "RPBE": 2.07, "ωB97M-V": 1.78}, "agreement": "The slab's 4 methods with dispersion span 0.16 eV, or 10% of r²SCAN+rVV10's value.", "zero_point_term_to_add_eV": {"r²SCAN+rVV10": -0.02}}, {"quantity": "adsorption energy", "definition": "The energy of the adsorbed complex less that of the reactants apart. It's negative where the gas binds, before it reacts. Only places near the reacting sites were searched.", "eV": {"r²SCAN+rVV10": -1.36, "CCSD(T) on a cluster": -1.26, "HSE06-D3(BJ)": -1.34, "rev-vdW-DF2": -1.33, "RPBE": -0.79, "ωB97M-V": -1.27}, "agreement": "The slab's 4 methods with dispersion agree on the sign, and span 0.09 eV, or 7% of r²SCAN+rVV10's value. RPBE, without dispersion, has the same sign as r²SCAN+rVV10.", "zero_point_term_to_add_eV": {"r²SCAN+rVV10": 0.19}}, {"quantity": "reaction energy", "definition": "The energy of the products apart less that of the reactants apart. It's negative where the step releases energy. The surface after was relaxed from this path's end, and may not be in its lowest form.", "eV": {"r²SCAN+rVV10": -0.98, "CCSD(T) on a cluster": -0.95, "HSE06-D3(BJ)": -0.93, "rev-vdW-DF2": -0.93, "RPBE": -0.84, "ωB97M-V": -0.97}, "agreement": "The slab's 4 methods with dispersion agree on the sign, and span 0.05 eV, or 5% of r²SCAN+rVV10's value. RPBE, without dispersion, has the same sign as r²SCAN+rVV10.", "zero_point_term_to_add_eV": {"r²SCAN+rVV10": 0.05}}, {"quantity": "reaction energy to the lowest product found", "definition": "The same equation's energy, to the lowest product of a separate search over sites and conformers, which a learned potential proposed and DFT relaxed. No path to that product was calculated. This case's series take this value. Its route or site: by a relay. In it Si74 is bonded to O77, O63, O98 and O102; O78 is bonded to H106 and Si71; O102 is bonded to H104 and Si74; H106 is bonded to O78.", "eV": {"r²SCAN+rVV10": -1.27, "CCSD(T) on a cluster": -1.19, "HSE06-D3(BJ)": -1.26, "rev-vdW-DF2": -1.23, "RPBE": -1.05, "ωB97M-V": -1.23}, "agreement": "The slab's 4 methods with dispersion agree on the sign, and span 0.04 eV, or 3% of r²SCAN+rVV10's value. RPBE, without dispersion, has the same sign as r²SCAN+rVV10."}, {"quantity": "reaction energy before anything leaves", "definition": "The energy of the path's end less that of the reactants apart.", "eV": {"r²SCAN+rVV10": -1.71, "CCSD(T) on a cluster": -1.62, "HSE06-D3(BJ)": -1.61, "rev-vdW-DF2": -1.6, "RPBE": -1.09, "ωB97M-V": -1.65}, "agreement": "The slab's 4 methods with dispersion agree on the sign, and span 0.11 eV, or 6% of r²SCAN+rVV10's value. RPBE, without dispersion, has the same sign as r²SCAN+rVV10.", "zero_point_term_to_add_eV": {"r²SCAN+rVV10": 0.16}}, {"quantity": "desorption energy of what leaves", "definition": "The energy of the products apart less that of the path's end. It includes the surface's relaxation afterwards, and no barrier to it was searched for. In r²SCAN+rVV10 its surface after the step lies 0.29 eV above the lowest product found, so a better way to the gas may need up to that much less.", "eV": {"r²SCAN+rVV10": 0.73, "CCSD(T) on a cluster": 0.68, "HSE06-D3(BJ)": 0.68, "rev-vdW-DF2": 0.68, "RPBE": 0.25, "ωB97M-V": 0.69}, "agreement": "The slab's 4 methods with dispersion agree on the sign, and span 0.05 eV, or 7% of r²SCAN+rVV10's value. RPBE, without dispersion, has the same sign as r²SCAN+rVV10.", "zero_point_term_to_add_eV": {"r²SCAN+rVV10": -0.1}}], "rate_constants": {"about": "log₁₀ of rates in s⁻¹ over one saddle at one site, by harmonic transition-state theory. Each takes its method's energies, and r²SCAN+rVV10's quantum vibrations of the atoms that the zero-point terms cover, with those under 50 cm⁻¹ raised to that. The spread is that of the methods with dispersion. It isn't the whole error, since tunnelling, other paths, anharmonic motion and the other atoms' entropy are left out. None is given where a barrier is too low for the theory, or from a molecule that the method binds by under 3kT. They haven't been checked against measurements, and aren't rates of growth or etching.", "tables": [{"of": "From the adsorbed complex over the saddle. The molecule can desorb instead, so this doesn't rank gases by how readily they react.", "rates": [{"celsius": 25, "log10_per_second": {"r²SCAN+rVV10": -9.2, "CCSD(T) on a cluster": -12.2, "HSE06-D3(BJ)": -12.2, "rev-vdW-DF2": -10.0, "RPBE": -17.2, "ωB97M-V": -11.0}, "spread_in_decades": 3.0}, {"celsius": 250, "log10_per_second": {"r²SCAN+rVV10": -0.5, "CCSD(T) on a cluster": -2.2, "HSE06-D3(BJ)": -2.2, "rev-vdW-DF2": -0.9, "RPBE": -5.0, "ωB97M-V": -1.5}, "spread_in_decades": 1.7}, {"celsius": 600, "log10_per_second": {"r²SCAN+rVV10": 4.1, "CCSD(T) on a cluster": 3.1, "HSE06-D3(BJ)": 3.1, "rev-vdW-DF2": 3.8, "RPBE": 1.4, "ωB97M-V": 3.5}, "spread_in_decades": 1.0}]}, {"of": "Backwards from the path's end over the saddle. The molecule can desorb instead, so this doesn't rank gases by how readily they react.", "rates": [{"celsius": 25, "log10_per_second": {"r²SCAN+rVV10": -15.8, "CCSD(T) on a cluster": -19.0, "HSE06-D3(BJ)": -17.4, "rev-vdW-DF2": -15.3, "RPBE": -22.9, "ωB97M-V": -18.1}, "spread_in_decades": 3.7}, {"celsius": 250, "log10_per_second": {"r²SCAN+rVV10": -4.4, "CCSD(T) on a cluster": -6.2, "HSE06-D3(BJ)": -5.3, "rev-vdW-DF2": -4.1, "RPBE": -8.4, "ωB97M-V": -5.7}, "spread_in_decades": 2.1}, {"celsius": 600, "log10_per_second": {"r²SCAN+rVV10": 1.6, "CCSD(T) on a cluster": 0.5, "HSE06-D3(BJ)": 1.1, "rev-vdW-DF2": 1.8, "RPBE": null, "ωB97M-V": 0.8}, "spread_in_decades": 1.3}]}]}, "states": {"about": "All of these are r²SCAN+rVV10's, unless a key names another method. An atom's number is its place in the cell, and a bonded neighbour is any atom within about 1.3 times the sum of the covalent radii, which at a saddle can be a mere contact. Energies count from the surface before the step, with any arriving gas far away. An imaginary wavenumber is from DFT's curvature along a direction that the optimiser's model gave, so its size is a lower limit. Stiff vibrations are the harmonic ones above 1300 cm⁻¹, of the atoms around the reacting bonds alone. A slab's gap and edges are those of the whole thin slab at its k-points, surface states and underside included, so they aren't the material's own. Where a molecule has no bound empty level, its LUMO is a state of its box. The dipole is the whole cell's, and is positive where its positive end is on top.", "in_order": [{"state": "the surface before the step", "is": "a minimum", "lengths_Å": {"Si74–O63": 1.65}, "stiff_vibrations_per_cm": [3477], "bonded_neighbours_Å": {"O63": "Si48 1.62, Si74 1.65", "Si74": "O98 1.59, O77 1.61, O78 1.64, O63 1.65"}, "bader_charges_e": {"O63": -1.68, "Si74": 3.35}, "gap_eV": {"r²SCAN+rVV10": 6.22, "HSE06-D3(BJ)": 7.34}, "band_edges_from_the_vacuum_eV": {"r²SCAN+rVV10": {"highest_filled": -8.15, "lowest_empty": -1.93}, "HSE06-D3(BJ)": {"highest_filled": -9.09, "lowest_empty": -1.75}}, "dipole_e_Å": -0.49, "angles_deg": {"Si74–O63–Si48": 128}}, {"state": "the first arriving gas", "is": "a molecule of H₂O", "lengths_Å": {"O102–H103": 0.96}, "stiff_vibrations_per_cm": [1642, 3811, 3913], "bonded_neighbours_Å": {"O102": "H103 0.96, H104 0.96", "H103": "O102 0.96"}, "bader_charges_e": {"O102": -1.13, "H103": 0.57}, "homo_lumo_gap_eV": {"r²SCAN+rVV10": 7.22, "HSE06-D3(BJ)": 7.97}}, {"state": "the second arriving gas", "is": "a molecule of H₂O", "lengths_Å": {"O105–H106": 0.96}, "stiff_vibrations_per_cm": [1642, 3811, 3913], "bonded_neighbours_Å": {"O105": "H106 0.96, H107 0.96", "H106": "O105 0.96"}, "bader_charges_e": {"O105": -1.13, "H106": 0.57}, "homo_lumo_gap_eV": {"r²SCAN+rVV10": 7.22, "HSE06-D3(BJ)": 7.97}}, {"state": "the adsorbed complex", "is": "a minimum off the path, the lowest that was found with the gas whole, which may lie at another site", "energy_eV": -1.36, "lengths_Å": {"O105–H103": 1.7, "O102–H103": 0.99, "O105–H106": 0.96, "O102–H101": 1.76, "O102–H93": 1.82}, "stiff_vibrations_per_cm": [1640, 1696, 3267, 3431, 3737, 3828, 3833], "bonded_neighbours_Å": {"H93": "O92 0.98", "H101": "O100 0.98", "O102": "H104 0.96, H103 0.99", "H103": "O102 0.99", "O105": "H106 0.96, H107 0.97", "H106": "O105 0.96"}, "bader_charges_e": {"H93": 0.65, "H101": 0.66, "O102": -1.21, "H103": 0.65, "O105": -1.19, "H106": 0.61, "sum over the atoms from the gas": 0.06}, "gap_eV": {"r²SCAN+rVV10": 6.1, "HSE06-D3(BJ)": 7.26}, "dipole_e_Å": -0.56}, {"state": "the path's start", "is": "a minimum", "energy_eV": -0.8, "lengths_Å": {"Si74–O102": 2.06, "O105–H103": 1.69, "O63–H106": 2.85, "O102–H103": 0.99, "O105–H106": 0.96, "Si74–O63": 1.65}}, {"state": "the saddle", "is": "a saddle", "energy_eV": -0.07, "lengths_Å": {"Si74–O102": 1.78, "O105–H103": 1.01, "O63–H106": 1.22, "O102–H103": 1.6, "O105–H106": 1.2, "Si74–O63": 1.83}, "angles_deg": {"H103–O102–Si74": 122, "O63–Si74–O102": 82, "O102–H103–O105": 140, "H106–O105–H103": 89, "O105–H106–O63": 167, "Si74–O63–H106": 114}, "imaginary_wavenumber_per_cm": 406, "stiff_vibrations_per_cm": [1335, 1579, 1806, 2974, 3724, 3765, 3837], "bonded_neighbours_Å": {"O63": "H106 1.22, Si48 1.65, Si74 1.83", "Si74": "O77 1.64, O98 1.65, O78 1.75, O102 1.78, O63 1.83", "O102": "H104 0.96, Si74 1.78", "H103": "O105 1.01", "O105": "H107 0.97, H103 1.01, H106 1.20", "H106": "O105 1.20, O63 1.22"}, "bader_charges_e": {"O63": -1.59, "Si74": 3.34, "O102": -1.37, "H103": 0.66, "O105": -1.19, "H106": 0.65}, "gap_eV": {"r²SCAN+rVV10": 5.95, "HSE06-D3(BJ)": 7.09}, "dipole_e_Å": -0.57}, {"state": "the path's end", "is": "a minimum", "energy_eV": -1.71, "lengths_Å": {"Si74–O102": 1.62, "O105–H103": 0.97, "O63–H106": 0.99, "O102–H103": 4.71, "O105–H106": 1.67, "Si74–O63": 3.96}, "stiff_vibrations_per_cm": [1663, 3225, 3676, 3746, 3875, 3884], "bonded_neighbours_Å": {"O63": "H106 0.99, Si48 1.59", "Si74": "O78 1.62, O77 1.62, O98 1.62, O102 1.62", "O102": "H104 0.96, Si74 1.62", "H103": "O105 0.97", "O105": "H107 0.97, H103 0.97", "H106": "O63 0.99"}, "bader_charges_e": {"O63": -1.52, "Si74": 3.35, "O102": -1.43, "H103": 0.6, "O105": -1.2, "H106": 0.67}, "gap_eV": {"r²SCAN+rVV10": 6.21, "HSE06-D3(BJ)": 7.34}, "dipole_e_Å": -0.3}, {"state": "the surface after the step", "is": "a minimum", "lengths_Å": {"Si74–O102": 1.63, "O63–H106": 0.97, "Si74–O63": 4.05}, "stiff_vibrations_per_cm": [3716, 3862, 3882], "bonded_neighbours_Å": {"O63": "H106 0.97, Si48 1.61", "Si74": "O78 1.61, O77 1.62, O98 1.62, O102 1.63", "O102": "H104 0.96, Si74 1.63", "H106": "O63 0.97"}, "bader_charges_e": {"O63": -1.45, "Si74": 3.35, "O102": -1.43, "H106": 0.62}, "gap_eV": {"r²SCAN+rVV10": 6.41, "HSE06-D3(BJ)": 7.52}, "band_edges_from_the_vacuum_eV": {"r²SCAN+rVV10": {"highest_filled": -8.07, "lowest_empty": -1.66}, "HSE06-D3(BJ)": {"highest_filled": -9.01, "lowest_empty": -1.49}}, "dipole_e_Å": -0.27}, {"state": "the leaving gas", "is": "a molecule of H₂O", "lengths_Å": {"O105–H103": 0.96}, "stiff_vibrations_per_cm": [1642, 3810, 3910], "bonded_neighbours_Å": {"H103": "O105 0.96", "O105": "H103 0.96, H107 0.96"}, "bader_charges_e": {"H103": 0.57, "O105": -1.13}, "homo_lumo_gap_eV": {"r²SCAN+rVV10": 7.22, "HSE06-D3(BJ)": 7.97}}]}, "structures": {"about": "Positions in Å of the reacting groups and the atoms that hold them, with the vacuum along +z. The minima and saddles are r²SCAN+rVV10's. The slab is periodic in its plane, so two bonded atoms may be printed a cell apart.", "the path's start": "Si48 7.66 2.46 11.94; O63 7.17 2.75 13.45; Si74 7.28 1.92 14.87; O77 6.13 0.78 15.07; O78 8.52 0.77 14.52; O98 7.98 2.60 16.19; O102 5.81 3.27 15.35; H103 5.41 3.69 14.54; H104 5.09 2.89 15.87; O105 4.73 4.46 13.19; H106 5.03 4.23 12.30; H107 4.47 5.38 13.13", "the saddle": "Si48 7.66 2.42 11.94; O63 7.07 2.74 13.45; Si74 7.32 1.95 15.08; O77 6.18 0.76 15.13; O78 8.53 0.86 14.44; O98 8.21 2.32 16.41; O102 6.22 3.25 15.61; H103 5.24 3.99 14.59; H104 6.04 3.15 16.55; O105 5.10 4.12 13.59; H106 6.11 3.49 13.40; H107 5.19 5.05 13.37", "the path's end": "Si48 7.48 2.58 12.02; O63 6.77 3.19 13.30; Si74 8.03 0.71 16.11; O77 6.94 0.32 14.99; O78 9.48 0.22 15.60; O98 7.73 0.06 17.56; O102 7.94 2.32 16.29; H103 5.45 5.79 14.29; H104 8.09 2.67 17.17; O105 5.04 5.16 13.69; H106 6.10 3.92 13.32; H107 4.68 5.68 12.96"}, "notes_on_the_results": {"doubts": ["The path's start lies 0.57 eV above the adsorbed complex. No path up to it was converged, so a higher saddle may lie there."]}, "run_times": ["search for the lowest product with the learned potential PET-MAD and D3(BJ), 2 runs (104 to 107 atoms): 613 to 990 s each on 16 vCPUs (AMD EPYC).", "search for the step's paths with the learned potential PET-MAD and D3(BJ) (107 atoms): 8,758 s on 16 vCPUs (AMD EPYC).", "starts for a second search with the learned potential PET-MAD and D3(BJ) (107 atoms): 352 s on 8 vCPUs (Intel Xeon).", "searches for saddles and their ends with a learned potential, and not DFT (107 atoms): 247 s on one shared H100.", "single points on a second search's paths with the learned potential PET-MAD and D3(BJ) (107 atoms): 193 s on 4 vCPUs (Intel Xeon).", "r²SCAN+rVV10 relaxation, with the learned potential PET-MAD choosing the steps, 13 runs (101 to 107 atoms): 41 to 260 s each on 16 vCPUs (AMD EPYC, Intel Xeon, Intel Xeon 6975P-C).", "r²SCAN+rVV10 single point, with a search for lower electronic states, 16 runs (101 to 107 atoms): 39 to 288 s each on 16 vCPUs (AMD EPYC, Intel Xeon, Intel Xeon 6975P-C).", "r²SCAN+rVV10 relaxation of a molecule in the DFT code, with the learned potential PET-MAD choosing the steps, 2 runs (3 atoms): 9 to 42 s each on 8 vCPUs (AMD EPYC, Intel Xeon).", "r²SCAN+rVV10 single point of a molecule in the DFT code, with a search for lower electronic states, 2 runs (3 atoms): 13 to 25 s each on 8 vCPUs (AMD EPYC, Intel Xeon).", "r²SCAN+rVV10 search for saddles and their ends in the DFT code, with the learned potential PET-MAD choosing the steps (107 atoms): 968 s on 16 vCPUs (AMD EPYC).", "first guesses at the step's saddles with the learned potential PET-MAD and D3(BJ) (104 atoms): 478 s on 16 vCPUs (AMD EPYC).", "relaxations with a learned potential, and not DFT (104 atoms): 68 s on one shared H100.", "checks of the proposed structures with the learned potential PET-MAD and D3(BJ) (104 atoms): 27 s on 8 vCPUs (AMD EPYC).", "rev-vdW-DF2 single point, with a search for lower electronic states, 2 runs (101 to 104 atoms): 34 to 57 s each on 16 vCPUs (AMD EPYC, Intel Xeon).", "RPBE single point, with a search for lower electronic states, 2 runs (101 to 104 atoms): 28 to 36 s each on 16 vCPUs (AMD EPYC, Intel Xeon).", "HSE06-D3(BJ) single point, with a search for lower electronic states (104 atoms): 201 s on 16 vCPUs (Intel Xeon).", "ωB97M-V single point, with a search for lower electronic states (104 atoms): 367 s on 16 vCPUs (AMD EPYC).", "rev-vdW-DF2 single point of a molecule in the DFT code, with a search for lower electronic states, 2 runs (3 atoms): 9 to 20 s each on 8 vCPUs (AMD EPYC, Intel Xeon).", "RPBE single point of a molecule in the DFT code, with a search for lower electronic states, 2 runs (3 atoms): 6 to 11 s each on 8 vCPUs (AMD EPYC, Intel Xeon).", "HSE06-D3(BJ) single point of a molecule in the DFT code, with a search for lower electronic states, 2 runs (3 atoms): 11 to 34 s each on 8 vCPUs (AMD EPYC, Intel Xeon).", "ωB97M-V single point of a molecule in the DFT code, with a search for lower electronic states, 2 runs (3 atoms): 30 to 58 s each on 8 vCPUs (AMD EPYC, Intel Xeon).", "HSE06-D3(BJ) single point, with a search for lower electronic states (101 atoms): 22 s on one H200.", "ωB97M-V single point, with a search for lower electronic states (101 atoms): 30 s on one H100.", "rev-vdW-DF2 single points on 4 structures in the DFT code, with a search for lower electronic states (107 atoms): 173 s on 16 vCPUs (Intel Xeon).", "RPBE single points on 4 structures in the DFT code, with a search for lower electronic states (107 atoms): 126 s on 16 vCPUs (Intel Xeon).", "HSE06-D3(BJ) single points on 4 structures in the DFT code, with a search for lower electronic states (107 atoms): 681 s on 16 vCPUs (AMD EPYC).", "ωB97M-V single points on 4 structures in the DFT code, with a search for lower electronic states (107 atoms): 3,717 s on 16 vCPUs (Intel Xeon).", "r²SCAN+rVV10 force constants by finite differences in the DFT code, 5 runs (101 to 107 atoms): 244 to 1,650 s each on 16 vCPUs (AMD EPYC, Intel Xeon).", "r²SCAN+rVV10 force constants by finite differences in the DFT code, 2 runs (3 atoms): 32 to 79 s each on 8 vCPUs (AMD EPYC, Intel Xeon).", "search for adsorbed complexes with the learned potential PET-MAD and D3(BJ), 2 runs (107 atoms): 1,101 to 1,169 s each on 16 vCPUs (AMD EPYC).", "single points of a molecule or a capped cluster in HSE06-D3(BJ), ωB97M-V, r²SCAN+rVV10, in a triple-zeta basis, in the DFT code, 9 runs (3 to 18 atoms): 2 to 26 s each on 8 vCPUs (AMD EPYC, AMD EPYC 9755, Intel Xeon).", "CCSD(T) of a molecule or a capped cluster in a triple-zeta basis, with MP2 in a quadruple-zeta one, in the DFT code, 7 runs (12 to 18 atoms): 26 to 100 s each on 16 vCPUs (AMD EPYC, AMD EPYC 9755, Intel Xeon).", "CCSD(T) of a molecule or a capped cluster in a triple-zeta basis, with MP2 in a quadruple-zeta one, in the DFT code, 2 runs (3 atoms): 3 s each on 8 vCPUs (AMD EPYC, Intel Xeon)."]}